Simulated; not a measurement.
{"formula": "LaZnGeBr", "space_group": "R-3m", "property": "refractive index and optical absorption", "method": {"name": "r²SCAN+rVV10 by independent particles, moved to HSE06's gap, without excitons, local fields, phonons or spin–orbit coupling", "program": "dft", "known_error": "In our tests on 54 crystals with direct gaps over 1.2 eV, it missed the refractive index measured below the gap by 3% on average, while Abbe numbers were about a quarter too high, and absorption near the edge was often only half the measured."}, "notes": ["Local fields would lower the index and the absorption most for light polarised perpendicular to its layers. In our tests on four layered semiconductors, that index less the one within the layers was 0.2 to 0.6 too high, so a large birefringence may be half the real one, and a small one many times too small or of the wrong sign. r²SCAN+rVV10 misplaces the f levels of La, so the transitions from or to them are unreliable.", "Coordinates of k are in the reciprocal axes of the conventional cell."], "caution": "The crystal's structure or ground state is in some doubt; see the notes after the results.", "structure": {"cell": {"a": 4.293, "c": 40.071}, "sites": [["La", "6c", 0, 0, 0.0828], ["Zn", "6c", 0, 0, 0.3091], ["Ge", "6c", 0, 0, 0.3741], ["Br", "6c", 0, 0, 0.2044]], "relaxed_in": "r²SCAN+rVV10", "starting_structure": "a calculated one from the Alexandria database"}, "values": {"refractive_index_at_long_wavelengths": 3.42, "electronic_permittivity": 11.7, "refractive_index_at_589_nm": 3.96, "refractive_index_at_589_nm_by_polarisation": {"across c": 3.71, "along c": 4.48}, "birefringence_at_long_wavelengths": 0.138, "birefringence_at_589_nm": 0.77, "abbe_number": null, "onset_of_direct_absorption_at_1_per_μm_eV": 1.32, "onset_above_band_gap_eV": 0.5, "onset_of_direct_absorption_at_10_per_μm_eV": 1.85, "direct_absorption_at_589_nm_per_μm": 39, "efficiency_of_an_ideal_solar_cell_0.5_μm_thick_by_direct_absorption_percent": 17.1}, "ground_state": {"method": "r²SCAN+rVV10", "program": "dft", "energy_above_hull_meV_per_atom": 53, "magnetic_order": "none"}, "notes_on_the_results": {"notes": ["Every transition is moved up by 0.24 eV, which makes the least direct gap 1.32 eV, as in HSE06. The band gap in HSE06 is 0.82 eV, and without phonons nothing is absorbed between the two.", "The transition across r²SCAN+rVV10's least direct gap, at the zone-boundary point k = (0.5, 0, 0.5), is weak: its Kane energy 2|p|²/m is 0.44 eV, as a mean over polarisations (0.66 across c and 0.00 along c). The first transition at that point whose mean Kane energy is 1 eV or more lies 0.60 eV higher.", "Some polarisation reaches 1 per μm at 1.32 eV, and at 1.70 eV all of them do, a spread of 0.38 eV. By axis, it is first reached at 1.32 eV across c and 1.70 eV along c.", "Up to 8 eV, the mean ε₂, smoothed by 0.1 eV, has peaks of 15 at 2.0 eV, 17 at 2.6 eV and 7.5 at 5.3 eV.", "Light of 589 nm lies above the direct gap, so the index there is the real part of a complex one, which we haven't tested and which can change fast with the wavelength. The mean index doesn't rise from 656 nm to 486, where it is 5.25 and 3.99, so it has no Abbe number.", "Sunlight (AM1.5G) offers 53.1 mA/cm² above the band gap of 0.82 eV, of which a film 500 nm thick on a mirror, with no reflection at its front, absorbs 35.2 by direct transitions. With only the radiative loss of a perfect absorber with that gap, a film's efficiency would be 17.1%. With so indirect a gap a real film also absorbs with a phonon's help, as silicon does, and could be far more efficient.", "The onsets share the error of HSE06's gap. In our tests on 27 semiconductors to which it gave under 1 eV, HSE06 missed the measured gap by 0.2 eV on average.", "The remaining notes are on the crystal's structure and ground state.", "At its size, the gap in r²SCAN+rVV10 is typically 20 to 40% too narrow, by our tests, and can be under half the real one."]}, "run_times": {"this_property": ["HSE06 single point with band energies (8 atoms, 100 k-points, bands at 3 k-points): 39 s on 16 vCPUs (Intel Xeon).", "r²SCAN+rVV10 single point with independent-particle optics (8 atoms, 169 k-points, 107 bands, k·p interpolation between the k-points): 73 s on 4 vCPUs (Intel Xeon).", "r²SCAN+rVV10 single point with independent-particle optics (8 atoms, 169 k-points, 1 k-point for the optics, 37 empty bands): 46 s on 4 vCPUs (Intel Xeon).", "Together these used 18 vCPU-minutes."]}}